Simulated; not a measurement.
{"formula": "Sr2PtP2", "space_group": "C2/m", "property": "optical response and colour of a metal", "method": {"name": "r²SCAN", "program": "dft", "known_error": "In our tests on 21 metals, its reflectance near 633 nm missed the measured one by 4 percentage points in the median, but by 19 to 28 in copper, TiN and AuAl₂, and in an earlier test by 38 in VN."}, "notes": ["The spectrum is that of independent particles, without local fields or spin–orbit coupling. The free electrons' damping isn't calculated, but taken as 0.1 eV. The transitions between bands are smeared by 0.1 eV, and their lifetimes, which would smooth peaks and dips, are left out.", "A reflectance is a flat surface's at normal incidence, and the colour is that of its mirror reflection in daylight. They and ε are means over polarisations. The film is free-standing and has that mean ε, and the sunlight is AM1.5G. The sphere is far smaller than the wavelength, and a value for a range is a mean over photon energy.", "The lowest plasmon is taken as the first energy at which ε₁ rises through zero with an ε₂ under 2, or under 5 if that zero is sharp. The strongest peak of energy loss can lie far higher. Over 8 eV ε₁ often grazes zero, so the plasmon can be many eV wide, and another zero could have counted. Its energy hasn't been tested against measurement."], "values": {"unscreened_plasma_energy_of_free_electrons_eV": 2.72, "least_unscreened_plasma_energy_over_polarisations_eV": 0.8, "polarisation_of_plasmon_and_onset": "in the direction in which the crystal conducts best", "lowest_plasmon_eV": 14.36, "interband_onset_eV": null, "reflectance_percent": {"450 nm": 32, "550 nm": 31, "633 nm": 35, "650 nm": 36}, "permittivity_at_633_nm": {"ε1": 3.5, "ε2": 9.2}, "interband_ε2": {"0.5 eV": 3.7, "0.75 eV": 7.1, "1 eV": 10, "1.25 eV": 8.4, "1.5 eV": 12, "2 eV": 8.8, "3 eV": 7.5, "5 eV": 5.9}, "colour_CIELAB": {"L*": 64, "a*": 2, "b*": 0, "C*": 2}, "sunlight_absorbed_by_an_opaque_piece_percent": 60, "daylight_through_a_10_nm_film_percent": 48, "width_of_hyperbolic_range_eV": 0.47, "absorption_of_a_small_sphere_in_water_um2_per_um3": {"400 to 700 nm": 15, "700 to 1350 nm": 7.5}, "mean_interband_ε2_from_800_to_2500_nm": 8.2}, "structure": {"cell": {"a": 11.399, "b": 4.088, "c": 10.798, "beta": 108.96}, "sites": [["Sr", "4i", 0.0876, 0, 0.4028], ["Sr", "4i", 0.2986, 0, 0.8563], ["Pt", "4i", 0.4305, 0, 0.1748], ["P", "4i", 0.0363, 0, 0.9141], ["P", "4i", 0.3458, 0, 0.3523]], "relaxed_in": "r²SCAN", "starting_structure": "a calculated one from the Alexandria database"}, "ground_state": {"method": "r²SCAN", "program": "dft", "energy_above_hull_meV_per_atom": 48, "magnetic_order": "none"}, "notes_on_the_results": {"notes": ["The free electrons' plasma energy is 2.72 eV (4.4 along b, 1.5 at 10° from a and 0.8 at 29° from c). The plasmon is given for light polarised in the direction in which the crystal conducts best. That polarisation's ε₁ first rises through zero at 1.79 eV, but with an ε₂ of 5.1 that is too damped to count as a plasmon. The lowest zero that is sharp, or has little loss, is the plasmon at 14.36 eV.", "Up to 8 eV, the mean ε₂ of the transitions between bands has local peaks of 11 at 1.0 eV and 14 at 1.6 eV. For light polarised in the direction in which the crystal conducts best, the ε₂ of the transitions between bands is already over 1 at 0.3 eV, the lowest energy that is looked at, so no onset is given. A clear window, in which it stays under 1 just above the plasmon, is looked for only where the plasmon lies under 5 eV.", "At 633 nm, by axis, ε is 0.84 + 5.4i along b, 1.9 + 17i at 7° from c and 7.6 + 4.7i nearly perpendicular to the bc plane. Depending on the polarisation, the reflectance runs from 26 to 50%, a contrast of 24 points.", "Between 0.5 and 5 eV, a small sphere of it in water absorbs with its most prominent peak at 1.64 eV, where its cross-section for each volume is 16 μm² per μm³ and ε is −2.7 + 4.4i for the polarisation that absorbs most. By 5 eV that cross-section has risen further, to 56. The sphere's plasmon needs ε₁ near −3.5 and a small ε₂.", "From 0.3 eV, the lowest energy that is looked at, to 0.77 eV the crystal is hyperbolic: ε₁ is negative for one polarisation and positive for another, and in both larger in size than ε₂. The loss matters least at 0.52 eV, where ε is −65 + 20i along b and 19 + 4.4i at 4° from c. Its upper end is set by the negative ε₁, and just beyond it ε is −15 + 16i along b."]}, "run_times": {"this_property": ["r²SCAN single point with independent-particle optics (10 atoms, 288 k-points, 144-point k-mesh for the optics, 146 bands, k·p interpolation between the k-points): 37 s on 16 vCPUs (AMD EPYC)."]}}